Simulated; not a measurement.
{"formula": "Ca2Pd2In", "space_group": "Cmmm", "property": "orbital make-up of the electronic states", "method": {"name": "r²SCAN, with Löwdin's projections of the states", "program": "our DFT code", "known_error": "In our tests on 61 crystals, our DFT code and VASP agreed within 0.05 eV on a centre and 1 point on a share nine times in ten, but another choice of orbitals often changes a share by 10 to 60% of itself, and typically moves a centre by 0.1 eV, or by 0.3 for an early metal's d and 0.7 for a metal's p."}, "notes": ["Our DFT code projects the states on free atoms' orbitals, made orthogonal by Löwdin's method, and our own script averages over energy, so counts and shares are approximate.", "A shell's centre is the mean energy of the middle 80% of its filled states, over all its element's atoms, and its marks are the means around their 10% and 90% points. Its count includes its share of the bonds, so a formally empty shell has one too.", "Energies are from the Fermi level, and states are counted down to −12 eV, or −17 for In 5s and In 5p. A shell may have gaps between its marks, so its centre is a mean and needn't be a level. Weight in a distant band can pull a mark far out, and the centre too.", "Densities of states are of both spins, and are converged to about 5%, except beside narrow peaks and in dips. Those at the Fermi level are averaged over about 0.1 eV, so beside a steep edge they take in its tail.", "The rest of the states lies in shells that aren't named, such as most elements' outer s, or in no orbital, as between the atoms. Most metals' empty p shells aren't projected on, so their neighbours' counts and shares take in part of that weight.", "The empty d shell of Ca is projected on for the shares, and not for the counts.", "The d shell of Ca is wide enough to take in part of the neighbours' states, so its weight at the Fermi level can be too high.", "These states are calculated without spin–orbit coupling, which would split In 5p."], "values": {"filled_shells": {"Pd 4d": {"electrons_per_atom": 9.6, "centre_eV": -2.88, "lower_mark_eV": -3.8, "upper_mark_eV": -1.8}, "In 5s": {"electrons_per_atom": 1.6, "centre_eV": -5.31, "lower_mark_eV": -6.7, "upper_mark_eV": -1.7}, "In 5p": {"electrons_per_atom": 2.5, "centre_eV": -1.8, "lower_mark_eV": -4.2, "upper_mark_eV": -0.3}}, "states_at_the_fermi_level_per_eV_per_atom": 0.43, "mean_states_per_eV_per_atom_in_ranges_from_the_fermi_level": {"−1.5 to 0 eV": 0.42, "−0.3 to 0 eV": 0.41, "0 to 0.3 eV": 0.42, "0 to 1.5 eV": 0.47}, "shares_at_the_fermi_level_percent": {"In 5p": 33, "Ca 3d": 26, "Pd 4d": 15, "In 5s": 3, "the rest": 22}, "states_at_the_fermi_level_per_eV_per_atom_of_its_element": {"Ca 3d": 0.28, "Pd 4d": 0.16, "In 5s": 0.065, "In 5p": 0.71}}, "structure": {"cell": {"a": 4.201, "b": 14.316, "c": 3.933}, "sites": [["Ca", "4i", 0, 0.1398, 0], ["Pd", "4j", 0, 0.312, 0.5], ["In", "2c", 0.5, 0, 0.5]], "relaxed_in": "r²SCAN", "starting_structure": "a calculated one from the Alexandria database"}, "ground_state": {"method": "r²SCAN", "program": "our DFT code", "energy_above_hull_meV_per_atom": 71, "magnetic_order": "none"}, "notes_on_the_results": {"notes": ["Within 1.5 eV of the Fermi level the density of states, per eV and atom and averaged over about 0.1 eV, is highest (0.55) at the upper end of that range. Within 1.5 eV of the Fermi level it is lowest (0.32) at the lower end of that range.", "The remaining notes are on the crystal's structure and ground state.", "The crystal lies 71 meV per atom above another structure of this formula, one from the Materials Project in space group C2/c."]}, "run_times": {"this_property": ["Our DFT code, r²SCAN single point with density of states, 2 runs (5 atoms, 9×9×9 k-mesh, 4,352-point k-mesh for the density of states): 15 to 29 s each on 16 vCPUs.", "Of these, the runs added for the analysis of the shells (methods run: r²SCAN) used 4.0 vCPU-minutes.", "Of these, the runs added for the analysis of the Fermi level (methods run: r²SCAN) used 7.7 vCPU-minutes.", "A calculation may also rest on runs that weren't added for it."]}}